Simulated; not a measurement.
{"formula": "SrIn7", "space_group": "Fm-3m", "property": "electric field gradients and quadrupole couplings", "method": {"name": "r²SCAN", "program": "dft", "known_error": "In our tests on 74 crystals, 83 quadrupole couplings of various elements lay typically 10% from the measured ones, and within 25% four times in five, though small ones can be far off."}, "notes": ["The gradients are for atoms at rest. Vzz is the tensor's principal value of largest size. A coupling is the size of eQVzz/h, for the isotope's tabulated quadrupole moment Q (Stone, IAEA, INDC(NDS)-0833, 2021). A site's number counts its element's sites in the structure's order.", "Spin–orbit coupling is left out, which can move the gradients at and beside In. In our tests it moved some heavy elements' by next to nothing, and Bi's in Bi₂Se₃ by over half."], "caution": "Some of these results are doubtful; see the notes after them.", "values": {"sites": {"Sr": {"Vzz_1e21_V_per_m2": 0.0}, "In1": {"Vzz_1e21_V_per_m2": 0.0}, "In2": {"Vzz_1e21_V_per_m2": -6.53, "asymmetry": 0.33, "Vzz_axis": "along ⟨110⟩ (towards a neighbouring Sr)", "isotope": "115In", "quadrupole_coupling_size_MHz": 122, "highest_NQR_line_MHz": 20.1}}}, "structure": {"cell": {"a": 9.571}, "sites": [["Sr", "4a", 0, 0, 0], ["In", "4b", 0.5, 0.5, 0.5], ["In", "24d", 0, 0.25, 0.25]], "relaxed_in": "r²SCAN", "starting_structure": "a calculated one from the Alexandria database"}, "ground_state": {"method": "r²SCAN", "program": "dft", "energy_above_hull_meV_per_atom": 87, "magnetic_order": "none"}, "notes_on_the_results": {"notes": ["By Löwdin's projections, In2's p orbital along the axis of Vzz holds 0.66 electrons, and the two across it 0.55 each on average. These counts move charge from anions to cations, so they compare only between sites with like neighbours, and to about 0.03 electron. In our tests an imbalance of under 0.2 electron followed the gradient poorly."]}, "run_times": {"this_property": ["r²SCAN single point with electric field gradients, 2 runs (8 atoms): 11 s (1,024 k-points) and 16 s (12×12×12 k-mesh) on 4 vCPUs (AMD EPYC).", "r²SCAN single point (8 atoms, 432 k-points): 9 s on 4 vCPUs (AMD EPYC).", "Together these used 2.4 vCPU-minutes."]}}